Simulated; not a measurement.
{"formula": "RbCdPuSe3", "space_group": "Cmcm", "property": "magnetic ground state among collinear orders", "method": {"name": "r²SCAN+rVV10", "program": "dft", "known_error": "On compounds of Ce, Yb and the actinides in our tests, it told rightly whether a magnet has a net moment or is an antiferromagnet in 29 of 41, and gave moments to 30 of 43 that have no magnetic order."}, "notes": ["The moments are spins alone, and a site's is that within a sphere whose radius is about 0.4 of its atom's shortest bond.", "A label such as Se1 counts that element's sites, in the structure's order.", "The values with spin–orbit coupling rest on a further run, with no atom moved and the spins started along c. All the others leave it out. A small change in an actinide's spin doesn't show that the coupling matters little.", "A partly filled 5f shell has several states in r²SCAN, and a calculation can end in one that is up to 0.1 eV per atom above the lowest, with another gap and another ranking of the magnetic orders.", "The moments on plutonium are the spins alone, without the orbital moment, which opposes the spin and is usually as large or larger. The real moments on plutonium, and their order, may be quite different, or they may vanish. With five 5f electrons plutonium's real moment is about 1 μB at most, and with six it is zero, so a larger spin here doesn't mean a larger real moment.", "The fillings of the 5f orbitals in these states weren't compared, so some of the difference between them may not be a coupling of the spins.", "r²SCAN puts the filled 5f levels of plutonium too high and the empty ones too low, so the real gap may be much wider than r²SCAN's."], "caution": "Some of these results are doubtful; see the notes after them.", "values": {"magnetic_order": "antiferromagnetic", "kind_of_order_is_decided_in_this_method": true, "net_moment_μB_per_formula_unit": 0.0, "site_moments_μB": {"Pu": [4.86, -4.86], "Se1": [0.03, -0.03], "Se2": [0.05, -0.05]}, "with_spin_orbit": {"sizes_of_spin_moments_μB": {"Pu": 4.69}}, "without_it_on_the_same_k_points": {"sizes_of_spin_moments_μB": {"Pu": 4.86}}, "list_of_orders": [{"order": "the ground state's order (spins opposed in none of the Pu–Pu pairs at 4.36 Å, none at 5.60 Å and all at 7.77 Å)", "energy_meV_per_magnetic_atom": -16.2}, {"order": "spins opposed in all of the Pu–Pu pairs at 4.36 Å, none at 5.60 Å and half at 7.77 Å", "energy_meV_per_magnetic_atom": -5.6}, {"order": "spins opposed in all of the Pu–Pu pairs at 4.36 Å, all at 5.60 Å and half at 7.77 Å", "energy_meV_per_magnetic_atom": -4.4}, {"order": "spins opposed in all of the Pu–Pu pairs at 4.36 Å, half at 5.60 Å and half at 7.77 Å", "energy_meV_per_magnetic_atom": -4.0}, {"order": "parallel spins", "energy_meV_per_magnetic_atom": 0}]}, "structure": {"cell": {"a": 4.323, "b": 14.984, "c": 11.256}, "sites": [["Rb", "4c", 0, 0.2546, 0.25], ["Cd", "4c", 0, 0.5393, 0.25], ["Pu", "4a", 0, 0, 0], ["Se", "4c", 0, 0.9324, 0.25], ["Se", "8f", 0, 0.3721, 0.5516]], "relaxed_in": "r²SCAN+rVV10", "starting_structure": "a calculated one from the Alexandria database"}, "ground_state": {"method": "r²SCAN+rVV10", "program": "dft", "energy_above_hull_meV_per_atom": 3}, "notes_on_the_results": {"notes": ["By their coarse meshes of k-points, the list's energies can be several meV off.", "Spins are parallel out to 7.10 Å, and opposed in all of the Pu–Pu pairs at 7.80 Å and in none at 8.65 Å. The spins form alternating (010) layers, 7.5 Å apart. The pairs that Se bridges at over 140° are Pu–Se–Pu at 5.63 Å (140°), all parallel.", "This is the lowest state found from nine collinear starts. The list's distances and energies, per Pu, are from rougher runs with fewer k-points, on the structure relaxed from parallel spins. With the two compared states relaxed and with the full k-points, this state lies 20 meV per Pu below parallel spins. The list leaves out further states, from −1.2 up.", "The ground state's band edges weren't searched for again with spin–orbit coupling, so its gap with that may be too wide."]}}